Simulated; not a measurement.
{"formula": "Sc4PdAl3", "space_group": "P4/mmm", "property": "optical response and colour of a metal", "method": {"name": "r²SCAN", "program": "dft", "known_error": "In our tests on 21 metals, its reflectance near 633 nm missed the measured one by 4 percentage points in the median, but by 19 to 28 in copper, TiN and AuAl₂, and in an earlier test by 38 in VN."}, "notes": ["The spectrum is that of independent particles, without local fields or spin–orbit coupling. The free electrons' damping isn't calculated, but taken as 0.1 eV. The transitions between bands are smeared by 0.1 eV, and their lifetimes, which would smooth peaks and dips, are left out.", "A reflectance is a flat surface's at normal incidence, and the colour is that of its mirror reflection in daylight. They and ε are means over polarisations. The film is free-standing and has that mean ε, and the sunlight is AM1.5G. The sphere is far smaller than the wavelength, and a value for a range is a mean over photon energy.", "The lowest plasmon is taken as the first energy at which ε₁ rises through zero with an ε₂ under 2, or under 5 if that zero is sharp. The strongest peak of energy loss can lie far higher. Over 8 eV ε₁ often grazes zero, so the plasmon can be many eV wide, and another zero could have counted. Its energy hasn't been tested against measurement."], "values": {"unscreened_plasma_energy_of_free_electrons_eV": 3.32, "least_unscreened_plasma_energy_over_polarisations_eV": 2.44, "polarisation_of_plasmon_and_onset": "across c", "lowest_plasmon_eV": 13.88, "interband_onset_eV": null, "reflectance_percent": {"450 nm": 51, "550 nm": 57, "633 nm": 60, "650 nm": 60}, "permittivity_at_633_nm": {"ε1": -3.6, "ε2": 25}, "interband_ε2": {"0.5 eV": 21, "0.75 eV": 35, "1 eV": 30, "1.25 eV": 30, "1.5 eV": 28, "2 eV": 23, "3 eV": 12, "5 eV": 8.5}, "plasmonic_quality_−ε1/ε2_at_633_nm": 0.15, "colour_CIELAB": {"L*": 80, "a*": 0, "b*": 5, "C*": 5}, "sunlight_absorbed_by_an_opaque_piece_percent": 43, "daylight_through_a_10_nm_film_percent": 22, "width_of_hyperbolic_range_eV": 0.0, "absorption_of_a_small_sphere_in_water_um2_per_um3": {"400 to 700 nm": 17, "700 to 1350 nm": 4.4}, "mean_interband_ε2_from_800_to_2500_nm": 30}, "structure": {"cell": {"a": 3.373, "c": 13.275}, "sites": [["Sc", "2g", 0, 0, 0.1184], ["Sc", "2g", 0, 0, 0.3732], ["Pd", "1c", 0.5, 0.5, 0], ["Al", "1d", 0.5, 0.5, 0.5], ["Al", "2h", 0.5, 0.5, 0.2464]], "relaxed_in": "r²SCAN", "starting_structure": "a calculated one from the Alexandria database"}, "ground_state": {"method": "r²SCAN", "program": "dft", "energy_above_hull_meV_per_atom": 22, "magnetic_order": "none"}, "notes_on_the_results": {"notes": ["The free electrons' plasma energy is 3.32 eV (3.7 across c and 2.4 along c). The plasmon is given for light polarised across c, where the crystal conducts best. That polarisation's ε₁ first rises through zero at 0.58 eV, but with an ε₂ of 28 that is too damped to count as a plasmon. The lowest zero that is sharp, or has little loss, is the plasmon at 13.88 eV.", "Up to 8 eV, the mean ε₂ of the transitions between bands has a local peak of 36 at 0.8 eV. For light polarised across c, the ε₂ of the transitions between bands is already over 1 at 0.3 eV, the lowest energy that is looked at, so no onset is given. A clear window, in which it stays under 1 just above the plasmon, is looked for only where the plasmon lies under 5 eV.", "At 633 nm, depending on the polarisation, it reflects 58% across c and 63% along c, a contrast of 5 points.", "The absorption of a small sphere of it in water has no strong, clear peak between 0.5 and 5 eV, but rises to 55 μm² per μm³ by 5 eV. The sphere's plasmon needs ε₁ near −3.5 and a small ε₂.", "From 4.22 eV to 4.65 eV, ε₁ is negative for one polarisation and positive for another, and that is the widest of several such stretches. But to count as hyperbolic it has to be larger in size than ε₂ in both, and no such range is 0.05 eV wide. Within that stretch it comes nearest at 4.32 eV, where ε is −1.4 + 8.1i across c and 0.85 + 8.3i along c."]}, "run_times": {"this_property": ["r²SCAN single point with independent-particle optics (8 atoms, 392 k-points, 108 bands, k·p interpolation between the k-points): 85 s on 4 vCPUs (AMD EPYC)."]}}